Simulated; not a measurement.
{"formula": "VNi3", "space_group": "I4/mmm", "property": "relaxed structure and ground state", "method": {"name": "BLYP", "program": "dft", "in_general": "The crystal is relaxed with density functional theory in a plane-wave PAW code, using BLYP, a GGA functional, with spin. DFT starts from a learned potential's guess (PET-MAD or PET-OMat) where that lies near the starting structure, and from the starting structure too where the guess goes far. A few collinear magnetic orders are tried wherever a moment survives, and the relaxation keeps the starting symmetry unless such an order lowers it. All this is at 0 K, for perfectly ordered crystals, without zero-point energy, spin–orbit coupling, a Hubbard U or long-range dispersion forces."}, "structure": {"cell": {"a": 3.579, "c": 7.318}, "sites": [["V", "2a", 0, 0, 0], ["Ni", "2b", 0, 0, 0.5], ["Ni", "4d", 0, 0.5, 0.25]], "relaxed_in": "BLYP", "starting_structure": "a measured one from the Crystallography Open Database", "before_relaxation": {"space_group": "I4/mmm", "cell": {"a": 3.54, "c": 7.22}, "sites": [["V", "2a", 0, 0, 0], ["Ni", "2b", 0, 0, 0.5], ["Ni", "4d", 0, 0.5, 0.25]]}}, "values": {"volume_Å3_per_atom": 11.72, "density_g_per_cm3": 8.04, "formation_energy_eV_per_atom": -0.24, "band_gap_eV": 0.0, "magnetic_order": "none"}, "measured": ["Measured at an unlisted temperature: a = 3.540 Å and c = 7.220 Å (High Temp. Alloys: Theory Des., Conf. Proc., page 115, 1984; COD 1537762). The relaxed volume is 3.6% larger."], "notes_on_the_results": {"notes": ["Relaxed VNi₃: space group I4/mmm, 4 atoms in the primitive cell, 11.72 Å³ per atom, 8.04 g/cm³", "Neighbours: V has 12 Ni (4 at 2.53 and 8 at 2.56 Å) [cuboctahedron]. Ni1 has 4 V at 2.53 Å and 8 Ni at 2.56 Å [cuboctahedron]. Ni2 has 8 Ni (4 at 2.53 and 4 at 2.56 Å) and 4 V at 2.56 Å [cuboctahedron]. The shortest V–V distance is 3.58 Å.", "Formation energy: −0.240 eV per atom, from bcc V (space group Im-3m) and ferromagnetic fcc Ni (space group Fm-3m).", "Magnetism: no moments. No lower state came from starting with parallel or opposed spins.", "Band gap (BLYP): none, so it is a metal. The density of states at the Fermi level, averaged over about 0.1 eV, is 0.70 per eV per atom."]}, "run_times": {"this_calculation": ["BLYP single point, 10 runs: from 3 s (4 atoms, 864 k-points, light settings) to 12 s (8 atoms, 500 k-points, spin-polarised, light settings) on 4 vCPUs (AMD EPYC), summing to 58 s.", "BLYP relaxation, 2 runs (4 atoms): 8 s (864 k-points, 6 steps) and 15 s (4,500 k-points, 4 steps) on 4 vCPUs (AMD EPYC).", "BLYP single point with band energies (4 atoms, 972 k-points, bands at 392 k-points): 6 s on 4 vCPUs (AMD EPYC).", "Together these used 5.8 vCPU-minutes."]}}